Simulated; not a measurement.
{"formula": "Li2Pd", "space_group": "P6/mmm", "property": "electric field gradients and quadrupole couplings", "method": {"name": "r²SCAN", "program": "our DFT code", "known_error": "In our tests on 74 crystals, 83 quadrupole couplings of various elements lay typically 10% from the measured ones, and within 25% four times in five, though small ones can be far off."}, "notes": ["The gradients are for atoms at rest. Vzz is the tensor's principal value of largest size. A coupling is the size of eQVzz/h, for the isotope's tabulated quadrupole moment Q (Stone, IAEA, INDC(NDS)-0833, 2021).", "The gradient at Pd is what is left of large parts that cancel. In our repeats of gradients over 0.3 × 10²¹ V/m² that passed our other checks, our DFT code's and VASP's sizes differed by over a quarter at 3 of 36 sites of Pd and 12 of 55 of Pt."], "caution": "Some of these results are doubtful; see the notes after them.", "structure": {"cell": {"a": 4.224, "c": 2.682}, "sites": [["Li", "2c", "1/3", "2/3", 0], ["Pd", "1b", 0, 0, 0.5]], "relaxed_in": "r²SCAN", "starting_structure": "a measured one from the Crystallography Open Database"}, "values": {"sites": {"Li": {"Vzz_1e21_V_per_m2": 0.02}, "Pd": {"Vzz_1e21_V_per_m2": -7.77, "asymmetry": 0.0, "isotope": "105Pd", "quadrupole_coupling_size_MHz": 124, "highest_NQR_line_MHz": 37.2}}}, "ground_state": {"method": "r²SCAN", "program": "our DFT code", "energy_above_hull_meV_per_atom": 0, "magnetic_order": "none"}, "notes_on_the_results": {"notes": ["At Pd, a coarser mesh of k-points may change the gradient by up to a quarter, or by 0.04 × 10²¹ V/m² where it is small.", "At Li the asymmetry comes out as 0.00, with Vzz along c (towards a neighbouring Li), and 7Li's coupling and highest NQR line as 0.023 and 0.012 MHz. Only Vzz is given as a value, and it shows only that the gradient is near zero, since in a metal so small a one may be mostly the k-mesh's noise."]}, "run_times": {"this_property": ["Our DFT code, r²SCAN single point with electric field gradients (3 atoms, 30,618 k-points): 6 s on 16 vCPUs (AMD EPYC).", "Our DFT code, r²SCAN single point with electric field gradients (3 atoms, 10,830 k-points): 9 s on 4 vCPUs (AMD EPYC).", "Together these used 2.2 vCPU-minutes."]}}